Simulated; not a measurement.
{"formula": "YPS4", "space_group": "I4_1/acd", "property": "surface energy and band edges", "of": {"face": "(1 1 2)", "terminations": ["S, with half a plane of S at 0.39 Å and S at 1.17 Å beneath it as cut", "S, with half a plane of S at 0.26 Å and S at 1.04 Å beneath it as cut"]}, "method": {"name": "r²SCAN on a slab, with HSE06 for the band edges that are marked so", "program": "dft", "known_error": "In our tests on ten faces, ionisation energies were on average 0.4 eV off in HSE06 and 0.8 in r²SCAN, and up to 1.1 and 1.7 too low (MgO), and seven faces' affinities 0.3 and 0.4 eV off on average, and up to 0.9 and 1.2; the surface energy is untested."}, "notes": ["The cut isn't flat, but goes round some atoms.", "The cut breaks 8.6 Y–S (2.82 to 3.01 Å) bonds per nm², for the two new faces together.", "The slab's two sides differ, so its energy and stress are their means, and any pair of numbers is in the order of the terminations.", "The slab is bare and stoichiometric. A learned potential (PET-OMat) chose its cut and starting positions, from which r²SCAN relaxed it, with its middle held. A reconstruction may have been missed.", "The remaining notes are on the crystal's structure and ground state.", "The gap in r²SCAN is typically 20 to 30% too narrow, by our tests."], "caution": "The crystal's structure or ground state is in some doubt; see the notes after the results.", "structure": {"origin_choice": 2, "cell": {"a": 10.74, "c": 19.095}, "sites": [["Y", "8a", 0, 0.25, 0.375], ["Y", "8b", 0, 0.25, 0.125], ["P", "16e", 0.0377, 0, 0.25], ["S", "32g", 0.0661, 0.0043, 0.8391], ["S", "32g", 0.0882, 0.1133, 0.0034]], "relaxed_in": "r²SCAN", "starting_structure": "a measured one from the Crystallography Open Database", "slab": {"atoms": 144, "thickness_A": 17.8, "surface_cell": {"a": 12.2, "b": 15.19, "gamma": 90.0}}}, "values": {"mean_surface_energy_J_per_m2": 0.26, "ionisation_energy_eV": [6.78, 6.83], "electron_affinity_eV": [4.22, 4.28], "ionisation_energy_hse06_eV": [7.21, 7.26], "electron_affinity_hse06_eV": [4.01, 4.06], "mean_tensile_surface_stress_averaged_over_directions_N_per_m": 0.1, "outer_atoms_move_out_from_slab_middle_A": [{"S": -0.24}, {"S": -0.38}]}, "ground_state": {"method": "r²SCAN", "program": "dft", "energy_above_hull_meV_per_atom": 0, "magnetic_order": "none"}, "notes_on_the_results": {"notes": ["The remaining notes are on the crystal's structure and ground state.", "Only estimates put some other structures of this formula higher, so one may still be lower. They rest on stored DFT results in the DFT code's r²SCAN+rVV10, shifted by a fit to the scale of the DFT code's r²SCAN. Only the shift depends on structures that a learned potential relaxed."]}, "run_times": {"this_property": ["The learned potential PET-OMat, first guess at the structure, which DFT may not use (48 atoms): 11 s on 4 vCPUs (AMD EPYC).", "The learned potential PET-OMat, screening and relaxations of candidate slabs, 5 runs: from 12 s (at most 128 atoms) to 9.2 min (at most 200 atoms, 6 faces) on 16 vCPUs (AMD EPYC), summing to 24 min.", "r²SCAN relaxation in a fixed cell, 6 runs (cell with vacuum): from 59 s (96 atoms, 4 k-points, 6 steps) to 2.8 min (240 atoms, 2 k-points, 6 steps) on 16 vCPUs (AMD EPYC), summing to 10 min.", "r²SCAN single point, 12 runs: from 13 s (96 atoms, 1 k-point, cell with vacuum) to 1.8 min (240 atoms, 2 k-points, cell with vacuum) on 16 vCPUs (AMD EPYC), summing to 9.0 min.", "r²SCAN single point (48 atoms, 12 k-points): 28 s on 4 vCPUs (AMD EPYC).", "r²SCAN single point with band energies, 4 runs: from 10 s (48 atoms, 16 k-points, bands at 1 k-point) to 8.0 min (240 atoms, 2 k-points, bands at 10 k-points, cell with vacuum) on 16 vCPUs (AMD EPYC), summing to 15 min.", "r²SCAN single point with band energies (48 atoms, 2×2×2 k-mesh, bands at 1 k-point): 18 s on 4 vCPUs (AMD EPYC).", "HSE06 single point with band energies (48 atoms, 2×2×2 k-mesh, bands at 2 k-points): 25 s on 32 vCPUs (AMD EPYC).", "HSE06 single point, 3 runs (cell with vacuum): from 63 s (96 atoms, 1 k-point) to 3.2 min (144 atoms, 1 k-point) on 16 vCPUs (AMD EPYC), summing to 6.2 min.", "Together these used 18 vCPU-hours.", "These runs were for 3 cuts of its faces together."]}}